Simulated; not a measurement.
{"subject": "A step of wet etching: the Si–H bond of SiH(NH₂)₂–H, attacked in water by peracetic acid, as an oxidant, with 3 further water molecules", "context": "The cluster is a free molecule that stands for one site of hydrogen-rich nitride or polysilazane, with no lattice to hold it. The etchant is met in mixtures of HF, H₂O₂ and acetic acid. Clusters and etchants are crossed systematically, so this needn't be a workable etch, and one step's rate isn't a film's etch rate.", "cluster_smiles": "N[SiH:1](N)[H:2]", "etchant_smiles": "[OH:3][O:4]C(C)=O", "numbered_atoms": "1 is the centre, 2 leaves it, and 3 or an atom like it attacks, and parts from 4. Protons on N, O, S and halogens are free to move, so the names are of the starting forms.", "total_charge": 0, "method": {"search": "A learned potential (OrbMol-v2), with a correction for the solvent that we fitted to DFT, searched at random for the complexes, intermediates and saddles, with protons passing directly or by way of the other molecules. It kept only paths on which the named etchant breaks the named bond, though a water may bind the centre too, and which leave the cluster's other bonds whole. So an attack by another of the molecules, on another bond or on a capping group may be faster. Most of that search ran on a quicker network that we taught to copy the potential, which then refined the lowest. All structures are closed shells, so no path by way of radicals, or of the solid's own electrons and holes, was searched.", "structures_and_vibrations": "B3LYP-D4 in PySCF, in a C-PCM continuum of water with SMD's radii (but at least 2 Å for metals), then converged the lowest candidates, followed each saddle downhill to both its ends by relaxations in short steps, and gave the vibrations, by differences of its forces. Its basis is def2-SVP on H to F, and def2-TZVP on heavier atoms without the main groups' f functions, with diffuse functions on N, chalcogens and halogens. Every structure, vibration and energy here is from DFT or beyond. ", "energies": "Final energies are single points by PySCF, in the def2-TZVPD basis with density fitting, in SMD's continuum of water at 25 °C, with SMD18's radii for Br and I and at least 2 Å for each metal. Elements past Kr have def2's scalar-relativistic core potentials, and there is no other relativity, no spin–orbit coupling and no counterpoise correction. The second continuum is C-PCM, with 1.2 times the van der Waals radii (1.32 Å for H, and at least 2.4 Å for metals) and no surface tensions. The values in a vacuum are on the same structures. There most ions with two or more negative charges don't bind their last electrons, which only the basis holds in. CCSD(T) is a composite estimate of its basis limit in a vacuum, with ωB97M-V's solvation energy added: Hartree–Fock in quadruple zeta, MP2's correlation extrapolated from triple and quadruple zeta (both by PySCF), and Psi4's DLPNO-CCSD(T) less its local MP2 in triple zeta, with its normal cut-offs, but for a tight one on pairs and looser ones on triples. The bases are jun-cc-pV(n+d)Z for H, B to F and Al to Cl, cc-pwCVnZ for the d block, and aug-cc-pwCVnZ less its highest diffuse shell for the heavier p block, with core potentials from Cu on. The d block's outer cores and the heavier p block's d shells are correlated, and other cores are frozen. On 14 small reactions of ours, the local approximation was 0.014 eV (0.6% of their mean size) from canonical CCSD(T) on average, and at most 0.04 eV (3%), and bound every complex a little too weakly. ωB97M-V was repeated in def2-QZVPPD, as a check of the basis. Psi4 repeated ωB97M-V as a second code, with PCMSolver's IEF-PCM on the same spheres, in the median of five tilings. It began from PySCF's orbitals in a small basis, and took from PySCF SMD's surface tensions and any core potentials' integrals.", "charges_and_bond_orders": "Charges, Wiberg's bond orders (both in intrinsic atomic orbitals) and frontier levels are ωB97M-V's in SMD. Atoms are numbered by their lines in that point's own structure, and angles are in degrees.", "free_energies": "A free energy adds to each method's energy the zero-point and thermal terms of a rigid rotor and harmonic oscillator, with Grimme's free-rotor entropy for soft modes, at 1 mol/L. Each state is the lowest arrangement that was found for it, with no symmetry number or entropy of conformers, so values are for one bond. Changes of conformer and of hydrogen bonds, the moves of protons away from an intermediate's centre or within the reactants' and products' complexes, and a metal's uptake of water are all taken to be fast.", "barriers_and_rates": "The barrier is the largest rise in free energy along the path, from the separate reactants, their complex, or any intermediate that is reached before that rise's top. B3LYP-D4, with estimated thermal terms, judges which minima off the path are so reached. But where such a minimum seemed deep enough to raise the barrier, and its way in lay within about 30 kJ/mol of that top, ωB97M-V at 25 °C settles it for all methods. Every method's barrier is along the path that is lowest by ωB97M-V, which needn't be its own lowest. Rates are Eyring's, with no tunnelling or recrossing. The continuum is that of pure water at 25 °C at every temperature, which is a rough stand-in for a hot or concentrated bath, and its own entropy is counted in the energy. Bringing molecules together costs a gas's entropy here, so a barrier from the separate reactants probably grows too fast with temperature, by roughly 15 kJ/mol in 100 K, and these rates give no reliable activation energy."}, "known_errors": "These calculations missed their check against measurements, in every method. On 31 measured rates of molecules in water, ωB97M-V's barriers are 13 kJ/mol (17%) off on average, which is over a hundredfold in rate. It orders 49 of 53 clearly different pairs of molecules' rates rightly, but its differences are about as far off as the measured ones are large. Against 19 etch rates of Si, Ge and their compounds, each taken as one site's barrier, it's 27 kJ/mol (30%) off, and orders only 16 of 21 clear pairs rightly, so it doesn't predict selectivities. Its 22 activation energies are 30 kJ/mol (51%) too low on average. No molecule tested an oxidation, fluoride's attack on Si, or any bond of Si or Ge but Si–O, and nothing tested HfO₂, ZrO₂, a low-k film or any III–V compound but AlN. For Si–Si and Si–H bonds, ωB97M-V's barriers are 4 kJ/mol (5%) off on average against five etch rates of silicon, in baths with no oxidant. In our oxidations by peroxides, ωB97M-V is on average 14 kJ/mol (about 12% of the barrier) above CCSD(T) at 100 highest saddles whose O–O is over 1.7 Å, by up to 49, but on average level with it at 292 shorter ones. So a barrier with a long O–O is probably too high, and its choice between two mechanisms with unlike O–O lengths is unreliable. The products' complex is the lowest oxidised form that was found, which may lie further steps beyond the last saddle. In our own tests, three new searches in place of the one, with an earlier and less thorough way of following them up, moved 102 barriers by 4 kJ/mol (6%) on average, 13 of them by over 10, and by at most 26. Converging and vibrating the structures again in a triple-zeta basis on every atom moved 21 smaller cases' barriers by 1.2 kJ/mol (1.4%) on average, and by at most 4. The forces leave out the grid's response. Adding it, on a finer grid, moved 34 structures' free energies by 0.3 kJ/mol on average (0.4% of a typical barrier), and by at most 3.", "separate_reactants": {"about": "The zero of every level is the cluster alone at 1 mol/L, and the etchant together with its waters at 1 mol/L, each in the continuum.", "cluster": {"centre": "Si2", "centre's_charge": 1.24, "centre's_neighbours": [{"atoms": "Si2–H6", "group": "H, which leaves", "length_ang": 1.483, "bond_order": 0.9, "charge": -0.2}, {"atoms": "Si2–N1", "group": "NH₂", "length_ang": 1.726, "bond_order": 0.84, "charge": -1.06, "hydrogen_bonds_accepted": 0, "angle_from_the_leaving_atom": 106}, {"atoms": "Si2–N3", "group": "NH₂", "length_ang": 1.726, "bond_order": 0.84, "charge": -1.06, "hydrogen_bonds_accepted": 0, "angle_from_the_leaving_atom": 106}, {"atoms": "Si2–H7", "group": "H", "length_ang": 1.483, "bond_order": 0.9, "charge": -0.2, "angle_from_the_leaving_atom": 113}], "highest_filled_eV": -9.402, "lowest_empty_eV": 1.186}, "etchant_with_its_waters": {"molecules": "C₂H₄O₃ + 3 H₂O", "highest_filled_eV": -11.032}}, "mechanism": "oxidation in several steps", "lowest_path_found": [{"point": "the reactants' complex", "molecules": "C₂H₃O₃⁻ + SiH₇N₂⁺ + 3 H₂O", "free_energy_at_25_C_kJ_per_mol": {"ωB97M-V": 29.3, "PBE0-D3(BJ)": 21.3, "r²SCAN-D4": 19.5, "LC-ωPBE-D3(BJ)": 25.0, "ωB97M-V in C-PCM": 36.9}, "energy_without_thermal_terms_by_ωB97M-V_kJ_per_mol": -22.3, "centre": "Si2", "centre's_charge": 1.25, "centre's_neighbours": [{"atoms": "Si2–H4", "group": "H, which leaves", "length_ang": 1.474, "bond_order": 0.93, "charge": -0.15}, {"atoms": "Si2–N1", "group": "NH₂", "length_ang": 1.691, "bond_order": 0.94, "charge": -1.04, "hydrogen_bonds_accepted": 0, "angle_from_the_leaving_atom": 111}, {"atoms": "Si2–N3", "group": "NH₃", "length_ang": 1.832, "bond_order": 0.59, "charge": -0.82, "hydrogen_bonds_accepted": 0, "angle_from_the_leaving_atom": 105}, {"atoms": "Si2–H15", "group": "H", "length_ang": 1.473, "bond_order": 0.92, "charge": -0.16, "angle_from_the_leaving_atom": 114}]}, {"point": "held point 1", "what": "No lower saddle was found for this part, in which Si2–O5 forms. In its place this is the structure relaxed with Si2–O5 held apart, from which DFT falls to the bonded side when it's let go.", "force_left_on_that_bond_eV_per_ang": 0.05, "free_energy_at_25_C_kJ_per_mol": {"ωB97M-V": 27.5, "PBE0-D3(BJ)": 25.5, "r²SCAN-D4": 20.0, "LC-ωPBE-D3(BJ)": 26.3, "ωB97M-V in C-PCM": 33.8}, "energy_without_thermal_terms_by_ωB97M-V_kJ_per_mol": -28.7, "note": "By ωB97M-V, with the thermal terms, it lies under a neighbouring minimum, and so is no barrier from that side.", "centre": "Si2", "centre's_charge": 1.24, "centre's_neighbours": [{"atoms": "Si2–H4", "group": "H, which leaves", "length_ang": 1.488, "bond_order": 0.88, "charge": -0.2}, {"atoms": "Si2–N1", "group": "NH₂", "length_ang": 1.692, "bond_order": 0.93, "charge": -1.02, "hydrogen_bonds_accepted": 0, "angle_from_the_leaving_atom": 103}, {"atoms": "Si2–N3", "group": "NH₃", "length_ang": 1.849, "bond_order": 0.57, "charge": -0.79, "hydrogen_bonds_accepted": 0, "angle_from_the_leaving_atom": 99}, {"atoms": "Si2–O5", "group": "O(O)", "length_ang": 2.518, "bond_order": 0.13, "charge": -0.53, "hydrogen_bonds_accepted": 2, "angle_from_the_leaving_atom": 175}, {"atoms": "Si2–H15", "group": "H", "length_ang": 1.472, "bond_order": 0.9, "charge": -0.17, "angle_from_the_leaving_atom": 107}]}, {"point": "intermediate 1", "what": "an adduct", "molecules": "SiC₂H₁₀N₂O₃ + 3 H₂O", "free_energy_at_25_C_kJ_per_mol": {"ωB97M-V": -21.8, "PBE0-D3(BJ)": -25.0, "r²SCAN-D4": -30.5, "LC-ωPBE-D3(BJ)": -23.0, "ωB97M-V in C-PCM": -14.7}, "energy_without_thermal_terms_by_ωB97M-V_kJ_per_mol": -88.4, "centre": "Si2", "centre's_charge": 1.26, "centre's_neighbours": [{"atoms": "Si2–H4", "group": "H, which leaves", "length_ang": 1.486, "bond_order": 0.85, "charge": -0.21}, {"atoms": "Si2–N1", "group": "NH₂", "length_ang": 1.752, "bond_order": 0.76, "charge": -1.0, "hydrogen_bonds_accepted": 1, "angle_from_the_leaving_atom": 121}, {"atoms": "Si2–N3", "group": "NH₃", "length_ang": 2.006, "bond_order": 0.43, "charge": -0.78, "hydrogen_bonds_accepted": 0, "angle_from_the_leaving_atom": 87}, {"atoms": "Si2–O5", "group": "O(O)", "length_ang": 1.818, "bond_order": 0.5, "charge": -0.55, "hydrogen_bonds_accepted": 0, "angle_from_the_leaving_atom": 83}, {"atoms": "Si2–H15", "group": "H", "length_ang": 1.484, "bond_order": 0.86, "charge": -0.22, "angle_from_the_leaving_atom": 120}]}, {"point": "saddle 1", "what": "Between the two ends of its descents, H4–O5 forms, Si2–H4 breaks and O5–O6 breaks.", "unstable_mode_per_cm": "628i", "that_mode_mostly_changes": ["H4–O5"], "free_energy_at_25_C_kJ_per_mol": {"ωB97M-V": 37.4, "PBE0-D3(BJ)": 16.8, "r²SCAN-D4": -16.8, "LC-ωPBE-D3(BJ)": 52.8, "ωB97M-V in C-PCM": 42.8}, "energy_without_thermal_terms_by_ωB97M-V_kJ_per_mol": -25.7, "centre": "Si2", "centre's_charge": 1.35, "centre's_neighbours": [{"atoms": "Si2–H4", "group": "H, which leaves", "length_ang": 1.589, "bond_order": 0.57, "charge": -0.15}, {"atoms": "Si2–N1", "group": "NH₃", "length_ang": 1.918, "bond_order": 0.48, "charge": -0.78, "hydrogen_bonds_accepted": 0, "angle_from_the_leaving_atom": 159}, {"atoms": "Si2–N3", "group": "NH₂", "length_ang": 1.74, "bond_order": 0.78, "charge": -1.02, "hydrogen_bonds_accepted": 1, "angle_from_the_leaving_atom": 95}, {"atoms": "Si2–O5", "group": "O(O)", "length_ang": 1.7, "bond_order": 0.67, "charge": -0.55, "hydrogen_bonds_accepted": 0, "angle_from_the_leaving_atom": 64}, {"atoms": "Si2–H15", "group": "H", "length_ang": 1.486, "bond_order": 0.84, "charge": -0.22, "angle_from_the_leaving_atom": 99}], "other_changing_bonds": [{"atoms": "H4–O5", "length_ang": 1.753, "bond_order": 0.2}, {"atoms": "O5–O6", "length_ang": 1.689, "bond_order": 0.67}]}, {"point": "the products' complex", "molecules": "SiH₉N₂O₂⁺ + C₂H₃O₂⁻ + 2 H₂O", "free_energy_at_25_C_kJ_per_mol": {"ωB97M-V": -505.0, "PBE0-D3(BJ)": -504.0, "r²SCAN-D4": -507.7, "LC-ωPBE-D3(BJ)": -512.4, "ωB97M-V in C-PCM": -493.8}, "energy_without_thermal_terms_by_ωB97M-V_kJ_per_mol": -579.0, "centre": "Si2", "centre's_charge": 1.59, "centre's_neighbours": [{"atoms": "Si2–H4", "group": "H(O), which leaves", "length_ang": 2.329, "bond_order": 0, "charge": 0.38}, {"atoms": "Si2–N1", "group": "NH₃", "length_ang": 1.97, "bond_order": 0.46, "charge": -0.78, "hydrogen_bonds_accepted": 0}, {"atoms": "Si2–N3", "group": "NH₃", "length_ang": 1.979, "bond_order": 0.43, "charge": -0.76, "hydrogen_bonds_accepted": 0}, {"atoms": "Si2–O5", "group": "OH", "length_ang": 1.653, "bond_order": 0.74, "charge": -0.91, "hydrogen_bonds_accepted": 1}, {"atoms": "Si2–O12", "group": "OH", "length_ang": 1.651, "bond_order": 0.75, "charge": -0.94, "hydrogen_bonds_accepted": 0}, {"atoms": "Si2–H15", "group": "H", "length_ang": 1.48, "bond_order": 0.82, "charge": -0.24}], "imaginary_modes_counted_as_real_per_cm": ["39i", "29i"]}], "net_reaction": {"about": "That bond's reaction with the neutral reagent, between separate molecules in the continuum with no explicit water, each at 1 mol/L but for water, which is pure. The path's own products may differ from these, as by taking up water. Against eight measured equilibria, ωB97M-V's net reactions are 28 kJ/mol (109%) too favourable for the four in which HF replaces a borate's OH, and 6 (47%) off on average for the rest.", "smiles": "CC(=O)OO + N[SiH2]N >> CC(=O)O + N[SiH](N)O", "free_energy_at_25_C_kJ_per_mol": {"ωB97M-V": -449.7, "PBE0-D3(BJ)": -440.6, "r²SCAN-D4": -438.0, "LC-ωPBE-D3(BJ)": -451.3, "CCSD(T)": -458.7, "ωB97M-V in C-PCM": -444.6}, "energy_without_thermal_terms_by_ωB97M-V_kJ_per_mol": -459.2}, "other_saddles_or_held_points": {"about": "These are the structures' own B3LYP-D4 energies, with no thermal terms, above the reactants' complex. None is on the paths above.", "list": [{"between": ["an adduct", "an adduct"], "is_a_saddle": true, "energy_kJ_per_mol": -58.3, "changing_bonds_ang": ["O–H 1.17", "O–H 1.25"]}, {"between": ["the products' complex", "an adduct"], "is_a_saddle": true, "energy_kJ_per_mol": -37.6, "changing_bonds_ang": ["Si–H 1.59", "H–O 1.71", "O–O 1.72"]}, {"between": ["an adduct", "an adduct"], "is_a_saddle": true, "energy_kJ_per_mol": -35.7, "changing_bonds_ang": ["Si–O 2.96"]}, {"between": ["an adduct", "an adduct"], "is_a_saddle": true, "energy_kJ_per_mol": -12.0, "changing_bonds_ang": ["N–H 1.35", "O–H 1.09", "O–H 1.17", "O–H 1.37"]}, {"between": ["an adduct", "an adduct"], "is_a_saddle": true, "energy_kJ_per_mol": 13.4, "changing_bonds_ang": ["O–H 1.03", "O–H 1.17", "O–H 1.26", "O–H 1.55"]}, {"between": ["the reactants' complex", "an adduct"], "is_a_saddle": true, "energy_kJ_per_mol": 29.1, "changing_bonds_ang": ["Si–O 3.31"]}]}, "starts_in_the_search": 8231, "series": ["Si–H, with H or NH₂ on the centre, in which what changes is the number of NH₂ groups on the centre", "SiH(NH₂)₂–H with each etchant"], "structures_ang": {"the separate cluster": ["N -1.039 0.898 0.660", "Si 0.173 -0.319 0.486", "N 0.903 -0.648 -1.043", "H -0.781 1.881 0.574", "H -1.966 0.746 0.262", "H -0.469 -1.587 0.908", "H 1.283 0.085 1.382", "H 1.544 0.032 -1.451", "H 0.352 -1.090 -1.779"], "the reactants' complex": ["N 2.834 0.501 0.880", "Si 2.306 1.230 -0.551", "N 0.954 0.269 -1.328", "H 3.381 1.262 -1.560", "O -0.677 -0.515 0.689", "O -2.069 -0.192 0.560", "C -2.314 1.092 0.279", "C -3.790 1.355 0.166", "O -1.441 1.932 0.132", "O 1.706 -2.430 -1.885", "O -0.317 -3.008 -0.144", "O 0.418 0.640 2.842", "H 2.216 0.477 1.697", "H 3.486 -0.282 0.867", "H 1.690 2.544 -0.298", "H 0.493 0.761 -2.104", "H 1.280 -0.658 -1.688", "H -0.501 -2.090 0.218", "H -4.060 2.144 0.884", "H -4.000 1.733 -0.846", "H -4.388 0.456 0.358", "H 0.988 -2.742 -1.274", "H 1.481 -2.801 -2.751", "H 0.209 0.040 -0.597", "H -0.078 -3.544 0.627", "H -0.041 0.239 2.051", "H 0.236 1.589 2.776"], "held point 1": ["N 2.178 1.127 1.025", "Si 1.517 1.501 -0.486", "N 1.266 0.073 -1.634", "H 2.644 2.178 -1.184", "O -0.350 0.189 0.579", "O -1.660 0.732 0.370", "C -2.173 0.510 -0.839", "C -3.562 1.064 -0.964", "O -1.581 -0.083 -1.732", "O 2.202 -2.394 -0.532", "O -0.308 -2.463 0.532", "O -0.169 0.089 3.251", "H 1.675 0.708 1.801", "H 3.174 1.236 1.197", "H 0.333 2.365 -0.624", "H 1.656 0.241 -2.568", "H 1.705 -0.804 -1.265", "H -0.403 -1.465 0.558", "H -3.598 1.730 -1.839", "H -4.253 0.226 -1.147", "H -3.872 1.608 -0.063", "H 2.845 -2.237 0.175", "H 1.334 -2.519 -0.068", "H 0.249 -0.126 -1.729", "H -0.393 -2.751 1.453", "H -0.284 0.118 2.261", "H -0.173 -0.854 3.471"], "intermediate 1": ["N -1.016 -0.086 -0.435", "Si -0.203 -1.374 0.431", "N -0.936 -2.698 -0.885", "H 1.151 -1.824 0.018", "O 0.730 -0.265 1.529", "O -0.133 0.481 2.413", "C 0.169 1.788 2.464", "C -0.706 2.502 3.451", "O 1.046 2.308 1.799", "O 0.343 -1.983 -3.483", "O 2.544 1.692 -0.583", "O 0.734 0.574 -2.471", "H 0.046 0.392 -1.761", "H -1.898 -0.303 -0.898", "H -0.913 -2.084 1.524", "H -0.560 -2.532 -1.837", "H -0.659 -3.648 -0.619", "H -1.121 0.800 0.058", "H -0.072 2.853 4.281", "H -1.500 1.856 3.845", "H -1.141 3.384 2.959", "H 0.563 -1.062 -3.207", "H 1.200 -2.427 -3.573", "H 1.941 1.314 -1.258", "H 1.996 1.776 0.221", "H -1.960 -2.704 -0.953", "H 0.353 1.269 -3.029"], "saddle 1": ["N 0.308 -0.994 -1.846", "Si 1.576 0.366 -1.372", "N 0.603 1.629 -2.067", "H 2.434 1.346 -0.462", "O 1.620 -0.015 0.285", "O 0.872 -1.458 0.744", "C 0.188 -1.337 1.851", "C -0.453 -2.638 2.278", "O 0.053 -0.300 2.500", "O -2.145 -0.533 -0.373", "O -1.522 2.122 -0.218", "O 0.071 2.395 2.059", "H -0.610 -0.883 -1.363", "H 0.126 -0.991 -2.856", "H 2.673 -0.211 -2.191", "H 0.088 1.446 -2.930", "H 1.032 2.553 -2.121", "H 0.649 -1.931 -1.612", "H -0.158 -2.848 3.318", "H -1.545 -2.501 2.252", "H -0.171 -3.477 1.631", "H -2.011 0.444 -0.264", "H -2.968 -0.619 -0.876", "H -1.026 2.284 0.619", "H -0.802 2.007 -0.889", "H 0.923 2.720 1.733", "H 0.196 1.424 2.171"], "the products' complex": ["N -1.115 1.207 -1.138", "Si -1.654 0.529 0.631", "N -2.267 -0.028 2.428", "H 0.672 0.621 0.592", "O -0.115 0.651 1.221", "O 2.047 0.457 -0.237", "C 2.136 -0.047 -1.394", "C 3.504 -0.452 -1.910", "O 1.139 -0.239 -2.157", "O -0.969 -1.966 -2.160", "O 0.861 0.419 3.774", "O -2.195 -0.914 0.039", "H -0.833 2.190 -1.072", "H -0.313 0.695 -1.567", "H -2.590 1.672 0.736", "H -1.803 -0.879 2.763", "H -3.275 -0.217 2.435", "H -1.892 1.176 -1.806", "H 3.669 -0.020 -2.909", "H 3.531 -1.548 -2.021", "H 4.308 -0.139 -1.231", "H -0.711 -2.882 -1.972", "H -0.124 -1.455 -2.167", "H 0.515 0.523 2.856", "H 1.381 1.220 3.933", "H -2.099 0.698 3.133", "H -1.807 -1.274 -0.798"]}, "run_times": ["search by a learned potential (OrbMol-v2) plus a model of solvation (27 atoms): 951 s on 32 vCPUs (AMD EPYC).", "convergence of saddles, with the descents to their ends, by B3LYP-D4 in C-PCM water, in PySCF, 11 runs (27 atoms): 211 to 1,011 s each on 8 vCPUs (AMD EPYC, Intel Xeon).", "relaxation of the lowest candidates by B3LYP-D4 in C-PCM water, in PySCF, 7 runs (27 atoms): 333 to 495 s each on 8 vCPUs (AMD EPYC, Intel Xeon).", "vibrations by B3LYP-D4 in C-PCM water, in PySCF, 6 runs (18 to 27 atoms): 214 to 953 s each on 16 vCPUs (AMD EPYC, Intel Xeon).", "def2-TZVPD single points in PySCF, in four functionals in SMD water, and in ωB97M-V also in C-PCM and a vacuum, 15 runs (8 to 27 atoms): 44 to 1,145 s each on 4 vCPUs (AMD EPYC, Intel Xeon).", "search by a learned potential (OrbMol-v2) plus a model of solvation, 4 runs (8 to 10 atoms): 22 to 279 s each on 4 vCPUs (AMD EPYC).", "relaxation of the lowest candidates by B3LYP-D4 in C-PCM water, in PySCF, 5 runs (8 to 18 atoms): 30 to 246 s each on 4 vCPUs (AMD EPYC).", "vibrations by B3LYP-D4 in C-PCM water, in PySCF, 4 runs (8 to 10 atoms): 50 to 151 s each on 4 vCPUs (AMD EPYC, Intel Xeon).", "search by a learned potential (OrbMol-v2) plus a model of solvation (18 atoms): 634 s on 16 vCPUs (AMD EPYC).", "ωB97M-V/def2-QZVPPD single point in SMD water, in PySCF, 5 runs (27 atoms): 255 to 395 s each on 16 vCPUs (AMD EPYC, Intel Xeon).", "ωB97M-V/def2-QZVPPD single point in SMD water, in PySCF (9 atoms): 67 s on 4 vCPUs (AMD EPYC).", "ωB97M-V/def2-QZVPPD single point in SMD water, in PySCF (18 atoms): 149 s on 8 vCPUs (AMD EPYC)."]}